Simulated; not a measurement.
{"series": "A molecule breaks one of a surface atom's bonds (the etchant: HCl; the proton's relay: H₂O; the surface: amorphous SiO₂ with 4.1 OH per nm²; the site: 1; the atom's end groups at first: F; the kind of bond: one to the solid; the earlier steps' gas: HF)", "what_changes": "the number of earlier steps on that atom", "about": "These values are gathered from the members' own records, and the series may have further members that aren't given here. A pair of members is compared in the methods that have both. The methods disagree on it if two put it in opposite orders, each by more than any stated margin, and it's otherwise too close to tell if one is within that margin. Signs are counted likewise. A percentage is null where the mean size is within the margin. Agreement between methods doesn't show that they're right.", "quantities": [{"quantity": "the barrier from the lowest earlier minimum on the surface to the saddle, in eV", "methods_and_checks": ["Plane-wave PAW DFT on slabs in the DFT code, with no zero-point terms. A learned potential proposed the structures, r²SCAN+rVV10 converged them, and any other method is a single point on those. Where 17 saddles from the same search were set against experiments, mostly for small molecules on silicon and metals, r²SCAN+rVV10's energy from the gas was off by 0.38 eV on average (70% of their mean size), and too low in 16. Against seven measured activation energies of eliminations from silanes, halodisilanes and germanes in the gas, r²SCAN+rVV10 with zero-point terms was off by 0.18 eV on average (8%), and missed our mark on the changes between like reactions (0.28 eV off, or about 100% of their mean size). On those molecules ωB97M-V (7%) and CCSD(T) (5%) met our marks. The highest step of one atom's removal didn't predict the measured activation energies of eight whole etches of Si and SiO₂, and missed our mark. Three of those, all by halogens or their atoms, had a stage for which no path to a stable product was found, and the other five were off by 0.8 eV on average (about 80%). RPBE has no dispersion term, so can put a state that dispersion binds, as it does a large adsorbed molecule, far too high. The methods' agreement is therefore also counted without it. A value “on a cluster” is a hybrid's on the slab, corrected to the named method on a cluster that is cut from it, and so isn't independent of that hybrid's."], "members": [{"member": "1, (*O)₂SiF₂, bond to *O (a back bond)", "note": "Its own record lists a doubt. In its adsorbed complex a proton is shared or has passed to a base.", "r²SCAN+rVV10": 0.9, "CCSD(T) on a cluster": 1.02, "HSE06-D3(BJ)": 0.97, "rev-vdW-DF2": 0.95, "RPBE": 1.12, "ωB97M-V": 0.9}, {"member": "2, (*O)SiF₃, bond to *O (a back bond)", "note": "Its own record lists a doubt. In its adsorbed complex a proton is shared or has passed to a base.", "r²SCAN+rVV10": 0.98, "CCSD(T) on a cluster": 1.06, "HSE06-D3(BJ)": 0.96, "rev-vdW-DF2": 0.92, "RPBE": 1.01, "ωB97M-V": 0.95}], "agreement": {"margin": 0.03, "all methods but CCSD(T) on a cluster and RPBE": {"on_each_member's_sign": {"agree": 2, "disagree": 0}, "on_each_pair's_order": {"agree": 0, "disagree": 0, "too_close_to_tell": 1}}, "all methods": {"on_each_member's_sign": {"agree": 2, "disagree": 0}, "on_each_pair's_order": {"agree": 0, "disagree": 1}}, "HSE06-D3(BJ) against r²SCAN+rVV10": {"on_each_member's_sign": {"agree": 2, "disagree": 0}, "on_each_pair's_order": {"agree": 0, "disagree": 0, "too_close_to_tell": 1}, "mean_difference": 0.025, "mean_absolute_difference_as_percent_of_the_mean_size": 4.8, "mean_absolute_difference_in_changes_between_members_as_percent_of_their_mean_size": 112.5}, "rev-vdW-DF2 against r²SCAN+rVV10": {"on_each_member's_sign": {"agree": 2, "disagree": 0}, "on_each_pair's_order": {"agree": 0, "disagree": 0, "too_close_to_tell": 1}, "mean_difference": -0.005, "mean_absolute_difference_as_percent_of_the_mean_size": 5.9, "mean_absolute_difference_in_changes_between_members_as_percent_of_their_mean_size": 137.5}, "ωB97M-V against r²SCAN+rVV10": {"on_each_member's_sign": {"agree": 2, "disagree": 0}, "on_each_pair's_order": {"agree": 1, "disagree": 0}, "mean_difference": -0.015, "mean_absolute_difference_as_percent_of_the_mean_size": 1.6, "mean_absolute_difference_in_changes_between_members_as_percent_of_their_mean_size": 37.5}, "CCSD(T) on a cluster against r²SCAN+rVV10": {"on_each_member's_sign": {"agree": 2, "disagree": 0}, "on_each_pair's_order": {"agree": 1, "disagree": 0}, "mean_difference": 0.1, "mean_absolute_difference_as_percent_of_the_mean_size": 10.6, "mean_absolute_difference_in_changes_between_members_as_percent_of_their_mean_size": 50.0}, "RPBE against r²SCAN+rVV10": {"on_each_member's_sign": {"agree": 2, "disagree": 0}, "on_each_pair's_order": {"agree": 0, "disagree": 1}, "mean_difference": 0.125, "mean_absolute_difference_as_percent_of_the_mean_size": 13.3, "mean_absolute_difference_in_changes_between_members_as_percent_of_their_mean_size": 237.5}}}, {"quantity": "the largest rise on the whole way from the reactants to the products, any desorption included, in eV", "methods_and_checks": ["Plane-wave PAW DFT on slabs in the DFT code, with no zero-point terms. A learned potential proposed the structures, r²SCAN+rVV10 converged them, and any other method is a single point on those. Where 17 saddles from the same search were set against experiments, mostly for small molecules on silicon and metals, r²SCAN+rVV10's energy from the gas was off by 0.38 eV on average (70% of their mean size), and too low in 16. Against seven measured activation energies of eliminations from silanes, halodisilanes and germanes in the gas, r²SCAN+rVV10 with zero-point terms was off by 0.18 eV on average (8%), and missed our mark on the changes between like reactions (0.28 eV off, or about 100% of their mean size). On those molecules ωB97M-V (7%) and CCSD(T) (5%) met our marks. The highest step of one atom's removal didn't predict the measured activation energies of eight whole etches of Si and SiO₂, and missed our mark. Three of those, all by halogens or their atoms, had a stage for which no path to a stable product was found, and the other five were off by 0.8 eV on average (about 80%). RPBE has no dispersion term, so can put a state that dispersion binds, as it does a large adsorbed molecule, far too high. The methods' agreement is therefore also counted without it. A value “on a cluster” is a hybrid's on the slab, corrected to the named method on a cluster that is cut from it, and so isn't independent of that hybrid's."], "members": [{"member": "1, (*O)₂SiF₂, bond to *O (a back bond)", "note": "Its own record lists a doubt. In its adsorbed complex a proton is shared or has passed to a base. It includes the relay's own desorption.", "r²SCAN+rVV10": 1.21, "CCSD(T) on a cluster": 1.06, "HSE06-D3(BJ)": 1.16, "rev-vdW-DF2": 1.14, "RPBE": 1.12, "ωB97M-V": 1.05}, {"member": "2, (*O)SiF₃, bond to *O (a back bond)", "note": "Its own record lists a doubt. In its adsorbed complex a proton is shared or has passed to a base. It includes the relay's own desorption.", "r²SCAN+rVV10": 1.45, "CCSD(T) on a cluster": 1.24, "HSE06-D3(BJ)": 1.28, "rev-vdW-DF2": 1.17, "RPBE": 1.01, "ωB97M-V": 1.27}], "agreement": {"margin": 0.03, "all methods but CCSD(T) on a cluster and RPBE": {"on_each_member's_sign": {"agree": 2, "disagree": 0}, "on_each_pair's_order": {"agree": 0, "disagree": 0, "too_close_to_tell": 1}}, "all methods": {"on_each_member's_sign": {"agree": 2, "disagree": 0}, "on_each_pair's_order": {"agree": 0, "disagree": 1}}, "HSE06-D3(BJ) against r²SCAN+rVV10": {"on_each_member's_sign": {"agree": 2, "disagree": 0}, "on_each_pair's_order": {"agree": 1, "disagree": 0}, "mean_difference": -0.11, "mean_absolute_difference_as_percent_of_the_mean_size": 8.3, "mean_absolute_difference_in_changes_between_members_as_percent_of_their_mean_size": 50.0}, "rev-vdW-DF2 against r²SCAN+rVV10": {"on_each_member's_sign": {"agree": 2, "disagree": 0}, "on_each_pair's_order": {"agree": 0, "disagree": 0, "too_close_to_tell": 1}, "mean_difference": -0.175, "mean_absolute_difference_as_percent_of_the_mean_size": 13.2, "mean_absolute_difference_in_changes_between_members_as_percent_of_their_mean_size": 87.5}, "ωB97M-V against r²SCAN+rVV10": {"on_each_member's_sign": {"agree": 2, "disagree": 0}, "on_each_pair's_order": {"agree": 1, "disagree": 0}, "mean_difference": -0.17, "mean_absolute_difference_as_percent_of_the_mean_size": 12.8, "mean_absolute_difference_in_changes_between_members_as_percent_of_their_mean_size": 8.3}, "CCSD(T) on a cluster against r²SCAN+rVV10": {"on_each_member's_sign": {"agree": 2, "disagree": 0}, "on_each_pair's_order": {"agree": 1, "disagree": 0}, "mean_difference": -0.18, "mean_absolute_difference_as_percent_of_the_mean_size": 13.5, "mean_absolute_difference_in_changes_between_members_as_percent_of_their_mean_size": 25.0}, "RPBE against r²SCAN+rVV10": {"on_each_member's_sign": {"agree": 2, "disagree": 0}, "on_each_pair's_order": {"agree": 0, "disagree": 1}, "mean_difference": -0.265, "mean_absolute_difference_as_percent_of_the_mean_size": 19.9, "mean_absolute_difference_in_changes_between_members_as_percent_of_their_mean_size": 145.8}}}, {"quantity": "the saddle's energy from the gas, in eV", "methods_and_checks": ["Plane-wave PAW DFT on slabs in the DFT code, with no zero-point terms. A learned potential proposed the structures, r²SCAN+rVV10 converged them, and any other method is a single point on those. Where 17 saddles from the same search were set against experiments, mostly for small molecules on silicon and metals, r²SCAN+rVV10's energy from the gas was off by 0.38 eV on average (70% of their mean size), and too low in 16. Against seven measured activation energies of eliminations from silanes, halodisilanes and germanes in the gas, r²SCAN+rVV10 with zero-point terms was off by 0.18 eV on average (8%), and missed our mark on the changes between like reactions (0.28 eV off, or about 100% of their mean size). On those molecules ωB97M-V (7%) and CCSD(T) (5%) met our marks. The highest step of one atom's removal didn't predict the measured activation energies of eight whole etches of Si and SiO₂, and missed our mark. Three of those, all by halogens or their atoms, had a stage for which no path to a stable product was found, and the other five were off by 0.8 eV on average (about 80%). RPBE has no dispersion term, so can put a state that dispersion binds, as it does a large adsorbed molecule, far too high. The methods' agreement is therefore also counted without it. A value “on a cluster” is a hybrid's on the slab, corrected to the named method on a cluster that is cut from it, and so isn't independent of that hybrid's."], "members": [{"member": "1, (*O)₂SiF₂, bond to *O (a back bond)", "note": "Its own record lists a doubt. In its adsorbed complex a proton is shared or has passed to a base.", "r²SCAN+rVV10": -0.33, "CCSD(T) on a cluster": 0.05, "HSE06-D3(BJ)": -0.22, "rev-vdW-DF2": -0.23, "RPBE": 0.71, "ωB97M-V": -0.13}, {"member": "2, (*O)SiF₃, bond to *O (a back bond)", "note": "Its own record lists a doubt. In its adsorbed complex a proton is shared or has passed to a base.", "r²SCAN+rVV10": -0.12, "CCSD(T) on a cluster": 0.27, "HSE06-D3(BJ)": 0.01, "rev-vdW-DF2": 0.0, "RPBE": 0.92, "ωB97M-V": 0.06}], "agreement": {"margin": 0.03, "all methods but CCSD(T) on a cluster and RPBE": {"on_each_member's_sign": {"agree": 1, "disagree": 1}, "on_each_pair's_order": {"agree": 1, "disagree": 0}}, "all methods": {"on_each_member's_sign": {"agree": 0, "disagree": 2}, "on_each_pair's_order": {"agree": 1, "disagree": 0}}, "HSE06-D3(BJ) against r²SCAN+rVV10": {"on_each_member's_sign": {"agree": 1, "disagree": 0, "too_close_to_tell": 1}, "on_each_pair's_order": {"agree": 1, "disagree": 0}, "mean_difference": 0.12, "mean_absolute_difference_as_percent_of_the_mean_size": 53.3, "mean_absolute_difference_in_changes_between_members_as_percent_of_their_mean_size": 9.5}, "rev-vdW-DF2 against r²SCAN+rVV10": {"on_each_member's_sign": {"agree": 1, "disagree": 0, "too_close_to_tell": 1}, "on_each_pair's_order": {"agree": 1, "disagree": 0}, "mean_difference": 0.11, "mean_absolute_difference_as_percent_of_the_mean_size": 48.9, "mean_absolute_difference_in_changes_between_members_as_percent_of_their_mean_size": 9.5}, "ωB97M-V against r²SCAN+rVV10": {"on_each_member's_sign": {"agree": 1, "disagree": 1}, "on_each_pair's_order": {"agree": 1, "disagree": 0}, "mean_difference": 0.19, "mean_absolute_difference_as_percent_of_the_mean_size": 84.4, "mean_absolute_difference_in_changes_between_members_as_percent_of_their_mean_size": 9.5}, "CCSD(T) on a cluster against r²SCAN+rVV10": {"on_each_member's_sign": {"agree": 0, "disagree": 2}, "on_each_pair's_order": {"agree": 1, "disagree": 0}, "mean_difference": 0.385, "mean_absolute_difference_as_percent_of_the_mean_size": 171.1, "mean_absolute_difference_in_changes_between_members_as_percent_of_their_mean_size": 4.8}, "RPBE against r²SCAN+rVV10": {"on_each_member's_sign": {"agree": 0, "disagree": 2}, "on_each_pair's_order": {"agree": 1, "disagree": 0}, "mean_difference": 1.04, "mean_absolute_difference_as_percent_of_the_mean_size": 462.2, "mean_absolute_difference_in_changes_between_members_as_percent_of_their_mean_size": 0.0}}}, {"quantity": "the adsorption energy, in eV", "methods_and_checks": ["Plane-wave PAW DFT on slabs in the DFT code, with no zero-point terms. A learned potential proposed the structures, r²SCAN+rVV10 converged them, and any other method is a single point on those. Where 17 saddles from the same search were set against experiments, mostly for small molecules on silicon and metals, r²SCAN+rVV10's energy from the gas was off by 0.38 eV on average (70% of their mean size), and too low in 16. Against seven measured activation energies of eliminations from silanes, halodisilanes and germanes in the gas, r²SCAN+rVV10 with zero-point terms was off by 0.18 eV on average (8%), and missed our mark on the changes between like reactions (0.28 eV off, or about 100% of their mean size). On those molecules ωB97M-V (7%) and CCSD(T) (5%) met our marks. The highest step of one atom's removal didn't predict the measured activation energies of eight whole etches of Si and SiO₂, and missed our mark. Three of those, all by halogens or their atoms, had a stage for which no path to a stable product was found, and the other five were off by 0.8 eV on average (about 80%). RPBE has no dispersion term, so can put a state that dispersion binds, as it does a large adsorbed molecule, far too high. The methods' agreement is therefore also counted without it. A value “on a cluster” is a hybrid's on the slab, corrected to the named method on a cluster that is cut from it, and so isn't independent of that hybrid's."], "members": [{"member": "1, (*O)₂SiF₂, bond to *O (a back bond)", "note": "Its own record lists a doubt. In its adsorbed complex a proton is shared or has passed to a base.", "r²SCAN+rVV10": -1.24, "CCSD(T) on a cluster": -0.97, "HSE06-D3(BJ)": -1.19, "rev-vdW-DF2": -1.17, "RPBE": -0.41, "ωB97M-V": -1.03}, {"member": "2, (*O)SiF₃, bond to *O (a back bond)", "note": "Its own record lists a doubt. In its adsorbed complex a proton is shared or has passed to a base.", "r²SCAN+rVV10": -1.1, "CCSD(T) on a cluster": -0.8, "HSE06-D3(BJ)": -0.95, "rev-vdW-DF2": -0.92, "RPBE": -0.09, "ωB97M-V": -0.89}], "agreement": {"margin": 0.03, "all methods but CCSD(T) on a cluster and RPBE": {"on_each_member's_sign": {"agree": 2, "disagree": 0}, "on_each_pair's_order": {"agree": 1, "disagree": 0}}, "all methods": {"on_each_member's_sign": {"agree": 2, "disagree": 0}, "on_each_pair's_order": {"agree": 1, "disagree": 0}}, "HSE06-D3(BJ) against r²SCAN+rVV10": {"on_each_member's_sign": {"agree": 2, "disagree": 0}, "on_each_pair's_order": {"agree": 1, "disagree": 0}, "mean_difference": 0.1, "mean_absolute_difference_as_percent_of_the_mean_size": 8.5, "mean_absolute_difference_in_changes_between_members_as_percent_of_their_mean_size": 71.4}, "rev-vdW-DF2 against r²SCAN+rVV10": {"on_each_member's_sign": {"agree": 2, "disagree": 0}, "on_each_pair's_order": {"agree": 1, "disagree": 0}, "mean_difference": 0.125, "mean_absolute_difference_as_percent_of_the_mean_size": 10.7, "mean_absolute_difference_in_changes_between_members_as_percent_of_their_mean_size": 78.6}, "ωB97M-V against r²SCAN+rVV10": {"on_each_member's_sign": {"agree": 2, "disagree": 0}, "on_each_pair's_order": {"agree": 1, "disagree": 0}, "mean_difference": 0.21, "mean_absolute_difference_as_percent_of_the_mean_size": 17.9, "mean_absolute_difference_in_changes_between_members_as_percent_of_their_mean_size": 0.0}, "CCSD(T) on a cluster against r²SCAN+rVV10": {"on_each_member's_sign": {"agree": 2, "disagree": 0}, "on_each_pair's_order": {"agree": 1, "disagree": 0}, "mean_difference": 0.285, "mean_absolute_difference_as_percent_of_the_mean_size": 24.4, "mean_absolute_difference_in_changes_between_members_as_percent_of_their_mean_size": 21.4}, "RPBE against r²SCAN+rVV10": {"on_each_member's_sign": {"agree": 2, "disagree": 0}, "on_each_pair's_order": {"agree": 1, "disagree": 0}, "mean_difference": 0.92, "mean_absolute_difference_as_percent_of_the_mean_size": 78.6, "mean_absolute_difference_in_changes_between_members_as_percent_of_their_mean_size": 128.6}}}, {"quantity": "the reaction energy, in eV", "methods_and_checks": ["Plane-wave PAW DFT on slabs in the DFT code, with no zero-point terms. A learned potential proposed the structures, r²SCAN+rVV10 converged them, and any other method is a single point on those. Where 17 saddles from the same search were set against experiments, mostly for small molecules on silicon and metals, r²SCAN+rVV10's energy from the gas was off by 0.38 eV on average (70% of their mean size), and too low in 16. Against seven measured activation energies of eliminations from silanes, halodisilanes and germanes in the gas, r²SCAN+rVV10 with zero-point terms was off by 0.18 eV on average (8%), and missed our mark on the changes between like reactions (0.28 eV off, or about 100% of their mean size). On those molecules ωB97M-V (7%) and CCSD(T) (5%) met our marks. The highest step of one atom's removal didn't predict the measured activation energies of eight whole etches of Si and SiO₂, and missed our mark. Three of those, all by halogens or their atoms, had a stage for which no path to a stable product was found, and the other five were off by 0.8 eV on average (about 80%). RPBE has no dispersion term, so can put a state that dispersion binds, as it does a large adsorbed molecule, far too high. The methods' agreement is therefore also counted without it. A value “on a cluster” is a hybrid's on the slab, corrected to the named method on a cluster that is cut from it, and so isn't independent of that hybrid's."], "members": [{"member": "1, (*O)₂SiF₂, bond to *O (a back bond)", "note": "Its own record lists a doubt. In its adsorbed complex a proton is shared or has passed to a base. It's to the lowest product found. The path's own is -0.03 eV in r²SCAN+rVV10.", "r²SCAN+rVV10": -0.13, "CCSD(T) on a cluster": 0.0, "HSE06-D3(BJ)": -0.11, "rev-vdW-DF2": -0.11, "RPBE": 0.01, "ωB97M-V": -0.08}, {"member": "2, (*O)SiF₃, bond to *O (a back bond)", "note": "Its own record lists a doubt. In its adsorbed complex a proton is shared or has passed to a base.", "r²SCAN+rVV10": 0.35, "CCSD(T) on a cluster": 0.45, "HSE06-D3(BJ)": 0.33, "rev-vdW-DF2": 0.25, "RPBE": -0.01, "ωB97M-V": 0.38}], "agreement": {"margin": 0.03, "all methods but CCSD(T) on a cluster and RPBE": {"on_each_member's_sign": {"agree": 2, "disagree": 0}, "on_each_pair's_order": {"agree": 1, "disagree": 0}}, "all methods": {"on_each_member's_sign": {"agree": 0, "disagree": 0, "too_close_to_tell": 2}, "on_each_pair's_order": {"agree": 0, "disagree": 0, "too_close_to_tell": 1}}, "HSE06-D3(BJ) against r²SCAN+rVV10": {"on_each_member's_sign": {"agree": 2, "disagree": 0}, "on_each_pair's_order": {"agree": 1, "disagree": 0}, "mean_difference": 0.0, "mean_absolute_difference_as_percent_of_the_mean_size": 8.3, "mean_absolute_difference_in_changes_between_members_as_percent_of_their_mean_size": 8.3}, "rev-vdW-DF2 against r²SCAN+rVV10": {"on_each_member's_sign": {"agree": 2, "disagree": 0}, "on_each_pair's_order": {"agree": 1, "disagree": 0}, "mean_difference": -0.04, "mean_absolute_difference_as_percent_of_the_mean_size": 25.0, "mean_absolute_difference_in_changes_between_members_as_percent_of_their_mean_size": 25.0}, "ωB97M-V against r²SCAN+rVV10": {"on_each_member's_sign": {"agree": 2, "disagree": 0}, "on_each_pair's_order": {"agree": 1, "disagree": 0}, "mean_difference": 0.04, "mean_absolute_difference_as_percent_of_the_mean_size": 16.7, "mean_absolute_difference_in_changes_between_members_as_percent_of_their_mean_size": 4.2}, "CCSD(T) on a cluster against r²SCAN+rVV10": {"on_each_member's_sign": {"agree": 1, "disagree": 0, "too_close_to_tell": 1}, "on_each_pair's_order": {"agree": 1, "disagree": 0}, "mean_difference": 0.115, "mean_absolute_difference_as_percent_of_the_mean_size": 47.9, "mean_absolute_difference_in_changes_between_members_as_percent_of_their_mean_size": 6.2}, "RPBE against r²SCAN+rVV10": {"on_each_member's_sign": {"agree": 0, "disagree": 0, "too_close_to_tell": 2}, "on_each_pair's_order": {"agree": 0, "disagree": 0, "too_close_to_tell": 1}, "mean_difference": -0.11, "mean_absolute_difference_as_percent_of_the_mean_size": 104.2, "mean_absolute_difference_in_changes_between_members_as_percent_of_their_mean_size": 104.2}}}]}